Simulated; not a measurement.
{"formula": "C17H40N8O10", "space_group": "C2", "property": "band gap", "method": {"name": "HSE06, without phonons or spin–orbit coupling, but for the values that name the coupling", "program": "dft", "known_error": "In our tests on crystals of molecules or rare-gas atoms, HSE06's gap was 2 to 4.6 eV narrower than our G₀W₀'s and 3.8 narrower than one measured band gap, though 0.3 above one edge of absorption."}, "notes": ["Coordinates of k are in the reciprocal axes of the conventional cell."], "values": {"band_gap_eV": 6.29, "gap_type": "direct", "valence_top_at": "Γ", "conduction_bottom_at": "Γ", "least_direct_gap_eV": 6.29, "band_gap_with_spin_orbit_eV": 6.29}, "structure": {"cell": {"a": 18.482, "b": 4.945, "c": 13.491, "beta": 100.75}, "sites": [["C", "2a", 0, 0, 0], ["C", "4c", 0.0338, 0.5744, 0.3493], ["C", "4c", 0.0529, 0.1665, 0.9498], ["C", "4c", 0.076, 0.4619, 0.4495], ["C", "4c", 0.0883, 0.6514, 0.2817], ["C", "4c", 0.1019, 0.9748, 0.9038], ["C", "4c", 0.1349, 0.4215, 0.2522], ["C", "4c", 0.1888, 0.5287, 0.1891], ["C", "4c", 0.2174, 0.3872, 0.7881], ["H", "4c", -0.0063, 0.4261, 0.3126], ["H", "4c", 0.0228, 0.2992, 0.8914], ["H", "4c", 0.0329, 0.8666, 0.0557], ["H", "4c", 0.0351, 0.8983, 0.7018], ["H", "4c", 0.0303, 0.9733, 0.4009], ["H", "4c", 0.0443, 0.7835, 0.5868], ["H", "4c", 0.0568, 0.7438, 0.2132], ["H", "4c", 0.0877, 0.2937, 0.0058], ["H", "4c", 0.0998, 0.2686, 0.2083], ["H", "4c", 0.1244, 0.809, 0.3209], ["H", "4c", 0.1424, 0.6892, 0.7578], ["H", "4c", 0.1577, 0.5119, 0.6507], ["H", "4c", 0.1585, 0.6406, 0.1246], ["H", "4c", 0.1651, 0.3188, 0.3192], ["H", "4c", 0.1735, 0.111, 0.5125], ["H", "4c", 0.1956, 0.5786, 0.9123], ["H", "4c", 0.2173, 0.3621, 0.1592], ["H", "4c", 0.2403, 0.9174, 0.5137], ["H", "4c", 0.227, 0.8696, 0.0653], ["H", "4c", 0.2546, 0.6679, 0.3261], ["O", "4c", 0.0859, 0.21, 0.4548], ["O", "4c", 0.0936, 0.9599, 0.8088], ["O", "4c", 0.1013, 0.6276, 0.5172], ["O", "4c", 0.1465, 0.8314, 0.9634], ["O", "4c", 0.2271, 0.0972, 0.5353], ["N", "4c", 0.0066, 0.8241, 0.6331], ["N", "4c", 0.1666, 0.531, 0.727], ["N", "4c", 0.2261, 0.4272, 0.8873], ["N", "4c", 0.2413, 0.7084, 0.2504]], "relaxed_in": "r²SCAN+rVV10", "starting_structure": "a measured one from the Crystallography Open Database"}, "ground_state": {"method": "r²SCAN+rVV10", "program": "dft", "energy_above_hull_meV_per_atom": 82, "band_gap_eV": 5.05, "magnetic_order": "none"}, "notes_on_the_results": {"notes": ["The valence bands are as high at the zone-boundary point k = (0, 0, 0.5), to within 0.01 eV.", "Spin–orbit coupling doesn't change the gap in r²SCAN on this structure, and so is taken not to change HSE06's.", "The remaining notes are on the crystal's structure and ground state.", "Its volume ends 6% smaller than in the measured structure from which it began. The calculation leaves out thermal and zero-point expansion."]}, "run_times": {"this_property": ["HSE06 single point with band energies (75 atoms, 10 k-points, bands at 4 k-points): 37 s on 16 vCPUs (AMD EPYC).", "r²SCAN single point, 2 runs (75 atoms): 15 s (80 k-points) and 20 s (25 k-points) on 16 vCPUs.", "r²SCAN single point with band energies, 2 runs (75 atoms, 25 k-points): 14 s (bands at 34 k-points) and 22 s (bands at 10 k-points) on 16 vCPUs.", "r²SCAN+SOC single point with band energies (75 atoms, 25 k-points, with a search for the band edges over many further k-points): 76 s on 16 vCPUs (AMD EPYC).", "Together these used 49 vCPU-minutes.", "Of these, the runs added for a study of the band edges with spin–orbit coupling (methods run: r²SCAN, r²SCAN+SOC) used 39 vCPU-minutes.", "A calculation may also rest on runs that weren't added for it."]}}